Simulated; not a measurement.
{"formula": "W3MnIr4", "space_group": "I4/mmm", "property": "Mössbauer parameters", "of": {"nucleus": "193Ir"}, "method": {"name": "r²SCAN", "program": "dft", "known_error": "These runs use the DFT code's usual PAW data, as the ground state did."}, "notes": ["The hyperfine field rests on the calculated magnetic order, leaves out its orbital and dipolar parts, which can be as large, and isn't given as a value. It has hardly been tested at this nucleus, and may be several times off.", "Spin–orbit coupling is left out, which can move the gradients at and beside W and Ir. In our tests it moved some heavy elements' by next to nothing, and Bi's in Bi₂Se₃ by over half.", "The gradients are those of the magnetic state, whose order, uneven filling of the orbitals or slight distortion can give a site a gradient or an asymmetry that the structure's symmetry forbids.", "Where the asymmetry is near 1, the signs and Vzz's axis say little.", "The remaining notes are on the crystal's structure and ground state.", "r²SCAN can give a metal moments that are too large, or that the real one lacks, and can choose the wrong order."], "values": {"sites": {"Ir": {"isomer_shift_mm_per_s": 0.81, "quadrupole_splitting_mm_per_s": 0.25, "Vzz_1e21_V_per_m2": 1.43, "asymmetry": 0.85, "Vzz_axis": "at right angles to c", "contact_hyperfine_field_T": null}}}, "structure": {"cell": {"a": 3.909, "c": 15.265}, "sites": [["W", "2a", 0, 0, 0], ["W", "4e", 0, 0, 0.2541], ["Mn", "2b", 0, 0, 0.5], ["Ir", "8g", 0, 0.5, 0.1231]], "relaxed_in": "r²SCAN", "starting_structure": "a calculated one from the Alexandria database"}, "ground_state": {"method": "r²SCAN", "program": "dft", "energy_above_hull_meV_per_atom": 55, "magnetic_order": "antiferromagnetic"}, "notes_on_the_results": {"notes": ["The parameters are for atoms at rest. Velocities are for the γ ray of 73 keV. The splitting has the sign of eQVzz, for the ground level's tabulated quadrupole moment Q of +751 mb (Stone, IAEA, INDC(NDS)-0833, 2021).", "At Ir, a coarser mesh of k-points changes the quadrupole splitting by 0.04 mm/s.", "At Ir the calculation gives a contact hyperfine field of zero.", "By Löwdin's projections in the DFT code, Ir's d orbitals hold 7.91 electrons, and dxy + dx²−y² − (dxz + dyz)/2 − dz² is −0.02, with z along the axis of Vzz. These counts move charge from anions to cations, so they compare only between sites with like neighbours, and to about 0.03 electron. A positive imbalance makes Vzz more positive, but uneven p orbitals, which aren't counted, often outweigh it.", "The isomer shift is against Ir metal, from the density at the nucleus by a straight line that is fitted to the measured shifts of 7 sites. So few sites make the known error itself unsure, and five of them are complex ions, which we calculated in salts of our own choice."]}, "run_times": {"this_property": ["r²SCAN single point with electric field gradients (16 atoms, 864 k-points, spin-polarised): 2.0 min on 16 vCPUs (Intel Xeon).", "r²SCAN single point with electric field gradients on a coarser k-mesh as a check (16 atoms, 400 k-points, spin-polarised): 1.9 min on 16 vCPUs (Intel Xeon).", "r²SCAN single point (16 atoms, 400 k-points, spin-polarised): 94 s on 16 vCPUs (AMD EPYC).", "Together these used 87 vCPU-minutes."]}}